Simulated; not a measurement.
{"stack_from_the_bottom_up": "Os(0001) | Ir(111)", "subject": "The electrical resistance and the adhesion of a clean, sharp join of two conductors, as at the floor of a via in a chip's wiring.", "series": ["Sharp joins with Os(0001) (what changes is the other conductor, and with it the match of the lattices)", "Sharp joins with Ir(111) (what changes is the other conductor, and with it the match of the lattices)"], "method": {"structure": "Plane-wave PAW r²SCAN in our DFT code, at 0 K, with a smooth cutoff centred on 570 eV and no spin–orbit coupling. The slab has 40 atoms and 26 Å², with vacuum beyond it and a dipole correction. Its crystals share one plane lattice, at which each bulk was relaxed along the normal. Each lead's outer planes keep that bulk's spacing, and the upper ones move as one block. The rest was relaxed with 28 k-points in the plane and 0.2 eV of Gaussian smearing, without spin.", "search": "The learned potentials PET-MAD-XS and PET-MAD proposed forms, in 360 relaxations and short anneals. Those varied each crystal's translation and twin, and the number of each lead's atoms at its face (by whole formula units), which come from or go to its bulk. 2 of 2 independent searches ended within 0.01 J/m² of PET-MAD's lowest. r²SCAN relaxed 4 forms, and the lowest that kept both leads' crystals whole is given. The faces, their terminations and orientation, and the repeat were chosen, and not searched. The interfaces were kept sharp, so mixing and reaction weren't tried.", "resistance": "Landauer transmission at zero bias between two semi-infinite perfect crystals, from plane-wave PAW DFT in our DFT code, in r²SCAN, PBEsol, LAK (the meta-GGA of Lebeda, Aschebrock and Kümmel) and PBEsol+SOC (with spin–orbit coupling), all on one structure. The junction's potential comes from a slab of 80 atoms, with about 15 Å or more of each crystal, k-points that span 38 Å or more, a Gaussian smearing of 0.1 eV and no search for lower electronic states. Each crystal's potential comes from a bulk run of its own. The plane waves fade out smoothly around 570 eV in r²SCAN, 330 eV in PBEsol, 570 eV in LAK and 330 eV in PBEsol+SOC. The conductance per area, G, is averaged over the electrons' energies at 300 K, with the atoms at rest, and is summed over 202 inequivalent k-points in r²SCAN, on a fixed mesh of 20×20. With G₁ and G₂ the perfect crystals' ballistic conductances, the specific resistance is 1/G − (1/G₁ + 1/G₂)/2, a formula that takes the arriving electrons' directions to be randomised. 1 fΩ m² is 10⁻¹⁵ Ω m².", "adhesion": "The work of adhesion parts two materials. A bare lead is left with a perfect, pure face, for which any atoms come from or go to its bulk. Each half keeps the stack's plane lattice, and was shaken and relaxed by r²SCAN, with no search for reconstructions. The energies are single points with 66 k-points and 0.15 eV of smearing, extrapolated to none, each with a search for lower electronic states, which tries other magnetic orders in r²SCAN only. PBEsol and RPBE use r²SCAN's structures, scaled evenly to their own mean volume of the two leads."}, "checks_and_errors": {"resistance": "This method missed its lab check. On sharp joins of 27 pairs of elemental metals, the main method differed from the resistances measured in cold, mostly sputtered multilayers by a factor of 1.8 on average, with 16 too high, and several off by over threefold. A magnet counted by a quarter of the sum of its two spins' resistances. Without the 4 pairs that mix most in those samples the mean factor was 1.6. Where two pairs' measurements differ by over 75%, it ordered them rightly 83% of the time. Through a layer of h-BN it was many orders of magnitude under the one measurement, whose transferred sheet may not have been in clean contact. We found no usable measurement for a conducting liner, a residue or a compound's join. As a second code, SIESTA with TBtrans repeated 88 of our smaller junctions in PBEsol, on the same structures and by the same formula. Of those, 53 had a liner or residue, and 81 were drawn at random. It gave no result on 2 more. It hadn't finished 2 more. Our DFT code's whole resistance differed from SIESTA's by a median 1.9%, and by at most 17%.", "adhesion": "Works of adhesion missed our lab check, on 12 similar pairs, nearly all with Cu. Clean cells at 0 K differed from the measurements, most of which were made hot, by 99% of their size on average (10 too high).", "our_tests_of_these_stacks": "In 12 stacks, longer leads with refined k-points moved the resistance by under 4%, but by 9% through graphene. In eight, denser k-points moved the work by under 1%. Relaxing 4 Å more of each lead moved the work by up to 3%, and the resistance by up to 4% in six joins and by 5, 9 and 21% through three crystalline films. In 12 joins drawn at random, a search of twice the effort from another seed found a form over 0.01 J/m² lower once, by 0.02 J/m². Another orientation can change both values far more.", "limits": "A real join is often rough, mixed or contaminated. A small repeat has no widely spaced misfit dislocations, and fixes the crystals' orientation and strain."}, "layers_in_r²SCAN": {"lower Os": {"crystal": "hcp", "surface_cells": 4, "principal_strains_in_the_plane_percent": [-0.4, -0.4], "strain_along_the_normal_percent": 0.2}, "upper Ir": {"crystal": "fcc", "surface_cells": 4, "principal_strains_in_the_plane_percent": [0.4, 0.4], "strain_along_the_normal_percent": -0.2, "least_angle_between_its_closest_rows_and_those_of_the_crystal_below_deg": 0}, "atoms_added_to_the_lower_and_the_upper_lead's_perfect_face": [0, 0]}, "resistance": {"by_method": {"r²SCAN": {"specific_resistance_fOhm_m2": 0.339, "conductance_per_fOhm_m2": 1.039, "perfect_crystal's_ballistic_conductance_per_fOhm_m2": {"lower Os": 1.42, "upper Ir": 1.85}, "percent_of_channels_reflected": {"lower Os": 26.6, "upper Ir": 43.8}, "percent_that_must_reflect_for_want_of_a_channel_at_the_same_wavevector_of_this_cell": {"lower Os": 2.0, "upper Ir": 25.0}, "change_in_the_resistance_on_every_other_k_point_percent": 4.3}, "PBEsol": {"specific_resistance_fOhm_m2": 0.324, "conductance_per_fOhm_m2": 1.059, "perfect_crystal's_ballistic_conductance_per_fOhm_m2": {"lower Os": 1.42, "upper Ir": 1.87}, "percent_of_channels_reflected": {"lower Os": 25.3, "upper Ir": 43.4}, "percent_that_must_reflect_for_want_of_a_channel_at_the_same_wavevector_of_this_cell": {"lower Os": 2.0, "upper Ir": 26.0}, "change_in_the_resistance_on_every_other_k_point_percent": 2.4}, "LAK": {"specific_resistance_fOhm_m2": 0.359, "conductance_per_fOhm_m2": 1.01, "perfect_crystal's_ballistic_conductance_per_fOhm_m2": {"lower Os": 1.4, "upper Ir": 1.82}, "percent_of_channels_reflected": {"lower Os": 28.0, "upper Ir": 44.5}, "percent_that_must_reflect_for_want_of_a_channel_at_the_same_wavevector_of_this_cell": {"lower Os": 2.0, "upper Ir": 24.0}, "change_in_the_resistance_on_every_other_k_point_percent": 3.5}, "PBEsol+SOC": {"specific_resistance_fOhm_m2": 0.347, "conductance_per_fOhm_m2": 1.01, "perfect_crystal's_ballistic_conductance_per_fOhm_m2": {"lower Os": 1.37, "upper Ir": 1.79}, "percent_of_channels_reflected": {"lower Os": 26.5, "upper Ir": 43.6}, "percent_that_must_reflect_for_want_of_a_channel_at_the_same_wavevector_of_this_cell": {"lower Os": 2.0, "upper Ir": 25.0}, "change_in_the_resistance_on_every_other_k_point_percent": 2.7}}, "range_across_methods_as_percent_of_their_mean": 10.3, "what_it_adds_to_a_via_of_10_by_10_nm_in_r²SCAN_ohm": 3.39, "specific_resistance_if_the_join_scattered_every_electron_at_random_from_r²SCAN's_leads_fOhm_m2": 0.624}, "adhesion": {"lower Os | upper Ir": {"work_of_adhesion_J_m2": {"r²SCAN": 5.83, "PBEsol": 6.19, "RPBE": 4.97}, "work_functions_of_the_parted_faces_in_r²SCAN_eV": {"lower half": 5.3, "upper half": 5.56}}}, "other_low_forms": [{"r²SCAN_energy_over_the_given_form_J_m2": 0.03, "r²SCAN_specific_resistance_fOhm_m2": 0.366}], "with_copper_for_comparison": {"Os(0001) | Cu(111)": {"specific_resistance_fOhm_m2": {"r²SCAN": 1.41, "PBEsol": 1.38, "LAK": 1.51, "PBEsol+SOC": 1.36}, "work_of_adhesion_J_m2": {"r²SCAN": 3.6, "PBEsol": 3.83, "RPBE": 2.84}}, "Cu(111) | Ir(111)": {"specific_resistance_fOhm_m2": {"r²SCAN": 0.486, "PBEsol": 0.488, "LAK": 0.503, "PBEsol+SOC": 0.496}, "work_of_adhesion_J_m2": {"r²SCAN": 3.39, "PBEsol": 3.57, "RPBE": 2.62}}}, "bonds_and_charges_in_r²SCAN": {"lower Os | upper Ir": {"spacing_of_the_two_first_layers_A": 2.18, "their_ranges_of_heights_A": [0.0, 0.0], "pairs_of_the_two_materials": {"Os-Ir": {"shortest_A": 2.69, "within_3.42_A": {"per_nm2": 46.5, "mean_A": 2.69}}}, "atoms_at_the_interface": {"lower Os": {"Os": {"atoms": 4, "mean_bader_charge_e": 0.09}}, "upper Ir": {"Ir": {"atoms": 4, "mean_bader_charge_e": -0.09}}}}, "the leads' deeper relaxed planes": {"lower Os": {"Os": {"atoms": 8, "mean_bader_charge_e": 0.0}}, "upper Ir": {"Ir": {"atoms": 8, "mean_bader_charge_e": -0.01}}}, "net_bader_charge_e_per_nm2": {"lower Os": 1.6, "upper Ir": -1.6}}, "structure": {"about": "The relaxed slab. Its first 8 atoms and its next 8 are perfect crystal, which the lower and the upper lead continue.", "cell_A": [[5.457, 0.0, 0.0], [-2.7285, 4.7259, 0.0], [0.0, 0.0, 33.0]], "atoms_A": [["Os", 0.0, 0.0, 8.662], ["Os", -1.364, 2.363, 8.662], ["Os", 2.728, 0.0, 8.662], ["Os", 1.364, 2.363, 8.662], ["Os", -1.364, 3.938, 6.5], ["Os", 0.0, 1.575, 6.5], ["Os", 1.364, 3.938, 6.5], ["Os", 2.728, 1.575, 6.5], ["Ir", 2.728, -0.002, 23.986], ["Ir", -0.001, -0.002, 23.986], ["Ir", -1.365, 2.361, 23.986], ["Ir", 1.363, 2.361, 23.986], ["Ir", 4.092, 0.786, 26.202], ["Ir", 1.363, 0.786, 26.202], ["Ir", -0.001, 3.149, 26.202], ["Ir", 2.728, 3.149, 26.202], ["Os", -1.365, 3.937, 15.136], ["Os", -0.001, 1.574, 15.136], ["Os", 1.364, 3.937, 15.136], ["Os", 2.728, 1.574, 15.136], ["Os", -0.001, -0.001, 13.001], ["Os", -1.366, 2.362, 13.001], ["Os", 2.727, -0.001, 13.001], ["Os", 1.363, 2.362, 13.001], ["Os", -1.363, 3.938, 10.817], ["Os", 0.001, 1.575, 10.817], ["Os", 1.365, 3.938, 10.817], ["Os", 2.729, 1.575, 10.817], ["Ir", 1.364, 2.362, 17.315], ["Ir", -1.365, 2.362, 17.315], ["Ir", 0.0, -0.001, 17.315], ["Ir", 2.728, -0.001, 17.315], ["Ir", 2.727, 3.15, 19.574], ["Ir", -0.001, 3.15, 19.574], ["Ir", 1.363, 0.787, 19.574], ["Ir", 4.091, 0.787, 19.574], ["Ir", -1.366, 3.935, 21.793], ["Ir", 1.362, 3.935, 21.793], ["Ir", 2.727, 1.572, 21.793], ["Ir", -0.002, 1.572, 21.793]]}, "run_times": ["r²SCAN relaxation of a bulk crystal, in our DFT code (2 atoms): 12 s on 16 vCPUs (AMD EPYC 9755).", "r²SCAN relaxation of a bulk crystal, in our DFT code (1 atoms): 6 s on 8 vCPUs (AMD EPYC).", "r²SCAN relaxation of the bulk crystals on their common plane lattice, in our DFT code (1 atoms): 24 s on 16 vCPUs (Intel Xeon).", "search for the stack's forms with the learned potentials PET-MAD-XS and PET-MAD, 2 runs (40 atoms): 176 to 180 s each on 16 vCPUs (AMD EPYC).", "r²SCAN relaxation of the stack, in our DFT code, 4 runs (40 atoms): 66 to 1,255 s each on 16 vCPUs (AMD EPYC, Intel Xeon).", "r²SCAN single point, in our DFT code, 4 runs (20 to 40 atoms): 681 to 1,532 s each on 16 vCPUs (AMD EPYC, Intel Xeon).", "r²SCAN relaxation of one of the parted halves, in our DFT code, 2 runs (20 atoms): 65 to 70 s each on 16 vCPUs (Intel Xeon).", "PBEsol relaxation of a bulk crystal, in our DFT code (2 atoms): 10 s on 16 vCPUs (AMD EPYC 9755).", "PBEsol relaxation of a bulk crystal, in our DFT code (1 atoms): 5 s on 8 vCPUs (AMD EPYC).", "PBEsol single point, in our DFT code, 3 runs (20 to 40 atoms): 131 to 276 s each on 16 vCPUs (AMD EPYC, Intel Xeon).", "RPBE relaxation of a bulk crystal, in our DFT code (2 atoms): 18 s on 16 vCPUs (Intel Xeon).", "RPBE relaxation of a bulk crystal, in our DFT code (1 atoms): 5 s on 8 vCPUs (AMD EPYC).", "RPBE single point, in our DFT code, 3 runs (20 to 40 atoms): 139 to 530 s each on 16 vCPUs (AMD EPYC, Intel Xeon).", "r²SCAN transmission in our DFT code, 2 runs (80 atoms): 41 to 43 s each on one H100.", "PBEsol transmission in our DFT code (80 atoms): 35 s on one H100.", "LAK transmission in our DFT code (80 atoms): 44 s on one H100.", "PBEsol+SOC transmission in our DFT code (80 atoms): 132 s on one H100."]}